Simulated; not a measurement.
{"formula": "LaNiAgGa2", "space_group": "P4/nmm", "property": "orbital make-up of the electronic states", "method": {"name": "r²SCAN, with Löwdin's projections of the states", "program": "our DFT code", "known_error": "In our tests on 61 crystals, our DFT code and VASP agreed within 0.05 eV on a centre and 1 point on a share nine times in ten, but another choice of orbitals often changes a share by 10 to 60% of itself, and typically moves a centre by 0.1 eV, or by 0.3 for an early metal's d and 0.7 for a metal's p."}, "notes": ["Our DFT code projects the states on free atoms' orbitals, made orthogonal by Löwdin's method, and our own script averages over energy, so counts and shares are approximate.", "A shell's centre is the mean energy of the middle 80% of its filled states, over all its element's atoms, and its marks are the means around their 10% and 90% points. Its count includes its share of the bonds, so a formally empty shell has one too.", "Energies are from the Fermi level, and states are counted down to −12 eV, or −17 for La 5d, Ga 4s and Ga 4p. A shell may have gaps between its marks, so its centre is a mean and needn't be a level. Weight in a distant band can pull a mark far out, and the centre too.", "Densities of states are of both spins, and are converged to about 5%, except beside narrow peaks and in dips. Those at the Fermi level are averaged over about 0.1 eV, so beside a steep edge they take in its tail.", "The rest of the states lies in shells that aren't named, such as most elements' outer s, or in no orbital, as between the atoms. Most metals' empty p shells aren't projected on, so their neighbours' counts and shares take in part of that weight.", "The d shell of La is wide enough to take in part of the neighbours' states, so its weight in the filled states and at the Fermi level can be too high.", "The f shell of La is empty in the free atom, so its count is mixed in from other states, and its weight in the filled states and at the Fermi level depends much on the projection."], "values": {"filled_shells": {"La 5d": {"electrons_per_atom": 2.2, "centre_eV": -2.33, "lower_mark_eV": -6.7, "upper_mark_eV": -0.3}, "La 4f": {"electrons_per_atom": 0.2, "centre_eV": -1.57, "lower_mark_eV": -4.7, "upper_mark_eV": -0.2}, "Ni 3d": {"electrons_per_atom": 8.8, "centre_eV": -1.8, "lower_mark_eV": -2.7, "upper_mark_eV": -0.9}, "Ag 4d": {"electrons_per_atom": 9.7, "centre_eV": -5.03, "lower_mark_eV": -6.0, "upper_mark_eV": -4.1}, "Ga 4s": {"electrons_per_atom": 1.2, "centre_eV": -6.35, "lower_mark_eV": -8.2, "upper_mark_eV": -2.3}, "Ga 4p": {"electrons_per_atom": 2.3, "centre_eV": -2.46, "lower_mark_eV": -6.5, "upper_mark_eV": -0.3}}, "states_at_the_fermi_level_per_eV_per_atom": 0.62, "mean_states_per_eV_per_atom_in_ranges_from_the_fermi_level": {"−1.5 to 0 eV": 0.72, "−0.3 to 0 eV": 0.65, "0 to 0.3 eV": 0.63, "0 to 1.5 eV": 0.43}, "shares_at_the_fermi_level_percent": {"Ga 4p": 43, "La 5d": 28, "Ni 3d": 15, "Ag 4d": 3, "La 4f": 3, "Ga 4s": 2, "the rest": 7}, "states_at_the_fermi_level_per_eV_per_atom_of_its_element": {"La 5d": 0.88, "La 4f": 0.08, "Ni 3d": 0.47, "Ag 4d": 0.082, "Ga 4s": 0.028, "Ga 4p": 0.66}}, "structure": {"origin_choice": 2, "cell": {"a": 4.272, "c": 10.467}, "sites": [["La", "2c", 0.25, 0.25, 0.2694], ["Ni", "2c", 0.25, 0.25, 0.6175], ["Ag", "2a", 0.75, 0.25, 0], ["Ga", "2b", 0.75, 0.25, 0.5], ["Ga", "2c", 0.25, 0.25, 0.8432]], "relaxed_in": "r²SCAN", "starting_structure": "a calculated one from the Open Quantum Materials Database"}, "ground_state": {"method": "r²SCAN", "program": "our DFT code", "energy_above_hull_meV_per_atom": 23, "magnetic_order": "none"}, "notes_on_the_results": {"notes": ["Within 1.5 eV of the Fermi level the density of states, per eV and atom and averaged over about 0.1 eV, is highest (1.42) at the lower end of that range. Within 1.5 eV of the Fermi level it is lowest (0.30) at +1.30 eV."]}, "run_times": {"this_property": ["Our DFT code, r²SCAN single point with density of states (10 atoms, 256 k-points, 1,575-point k-mesh for the density of states): 13 s on 16 vCPUs (AMD EPYC)."]}}